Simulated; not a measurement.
{"step": "Ru(CH2CHCH2)(CH2CCH2)* → Ru(CH2CHCH2)* + CH2CCH2*", "face": "Ru(0001)", "about": "Part of a network of reactions for the thermal atomic layer deposition of Ru on itself. The slab was cut from the crystal at rev-vdW-DF2's lattice (a = 2.711, c = 4.276 Å), and is 6.4 Å thick, with its lowest 50% of atoms held. In rev-vdW-DF2's tests of this slab with Cl, CO and an adatom, a finer k-mesh than the energies' moved an energy of adsorption by up to 0.01 eV (0.5%), a wider cell (where the site was the same) by 0.01 eV (0.6%), and more held layers by 0.07 eV (3.3%), where the percentages are of those energies' mean size.", "method": "Plane-wave PAW DFT in our DFT code. rev-vdW-DF2 made the structures and vibrations, from starts that learned potentials proposed, and r²SCAN+rVV10, optB88-vdW and RPBE are single points on those structures. optB88-vdW is close kin to rev-vdW-DF2, so their agreement shows little, and RPBE has no dispersion, so it binds large fragments too weakly. A star marks what is adsorbed. Each fragment is alone in its cell on a clean face, where a film that grows is crowded and rough. Energies are electronic, with no zero-point energy unless they say so. The slab is Ru64, with its lowest 32 atoms held, in a cell of 1.02 nm² by 25 Å, with a dipole correction. Its k-mesh is 2×2 shifted for structures and 3×3 shifted for energies, which are extrapolated from a Gaussian smearing of 0.2 eV. Each energy had a search for lower electronic states. rev-vdW-DF2's also tested for a magnet, and the other methods have spin only where it found one. Wavenumbers are with the slab held still, so by the reduced mass the stretch of a bond to one of its atoms is too low, by up to about half where that atom is much the lighter. Reactants and products are each at their lowest found, and apart, from runs that aren't among those timed here. Atoms count as bonded within 1.22 times the sum of their covalent radii plus 0.1 Å, and hollows of different stacking aren't told apart.", "search": "The learned potential PET-MAD began 32 scans, and refined the lowest, which it also tried at 24 other places. Another learned potential climbed from 32 copies of the lowest tops. DFT tried 4 of the lowest paths, and a lower one may exist. Moves between sites and conformers are taken to be faster than the step. One calculator jumped between all these structures, which is the likely cause of any warning on its trajectory's energy.", "known_errors": ["Against 15 barriers of small molecules on Ru, Rh, Ir and NiAl, derived from measurements (three are those of functionals that match molecular beams, one of them RPBE), the mean absolute error was 0.41 eV (46% of the mean size) in rev-vdW-DF2, 0.50 (55%) in r²SCAN+rVV10, 0.35 (39%) in optB88-vdW and 0.16 (18%) in RPBE. On average rev-vdW-DF2 put the 7 from the gas 0.56 eV (77%) too low, the 5 splittings on the surface 0.29 eV (31%) too low and the 3 recombinations 0.28 eV (22%) too high. In rev-vdW-DF2, 29 differences between them of over 0.2 eV (0.87 on average) were 58% off, and 86% had the right sign. So rev-vdW-DF2 missed our pass mark (0.2 eV and 25%, with differences under 50% off and 85% right in sign). RPBE met it. Trends between faces are barely tested. No measured case had a halogen, a precursor or a large ligand, or was on Mo or a silicide.", "In all 26 whole reactions that were checked against tabulated enthalpies (of metal halides, carbonyls and RuO₄), all four methods put the way from the gaseous precursor to the film too far uphill, by a mean 1.6 to 1.9 eV a molecule (47% to 57% of the mean size). Their spread doesn't show this error, and how it's shared among the steps is unknown.", "A random 162 steps were searched again on PET-MAD alone, about three times as hard and from another seed. In rev-vdW-DF2 its top was over 0.1 eV lower (about 14% of a typical barrier) in 24, and that much higher in 11. Only 10 of the lower ones were converged saddles that lead to the products, and those were at most 0.5 eV lower.", "As a test of the program alone, VASP made r²SCAN+rVV10 single points on the same structures for 1099 steps of smaller fragments without spin. Its barriers differed from our DFT code's by a mean 0.004 eV (0.6% of their mean size), and by at most 0.03."], "outcome": "The top is a saddle that was converged on DFT's forces, with a negative curvature along its mode. DFT relaxations from its two sides gave the structures before and after it. Those could stop at 0.05 eV/Å, so either may be a shelf and no true minimum.", "top_above_the_reactants_eV": {"rev-vdW-DF2": 0.44, "r²SCAN+rVV10": 0.57, "optB88-vdW": 0.28, "RPBE": -0.04, "range": "0.61 eV, 183% of their mean size (0.29 eV without RPBE)"}, "reaction_energy_eV": {"rev-vdW-DF2": 0.17, "r²SCAN+rVV10": 0.26, "optB88-vdW": 0.03, "RPBE": -0.38, "range": "0.64 eV, 305% of their mean size (0.23 eV without RPBE)", "signs": "differ, but only by RPBE's"}, "rates": {"about": "By transition-state theory, at kT/h over the highest in free energy of the top and the two sides, with no tunnelling, diffusion or count of equivalent paths. Where two fragments meet, a constant is per site, and is to be multiplied by both coverages. The adsorbate's atoms vibrate harmonically on a rigid slab, with imaginary modes and those under 50 cm⁻¹ raised to that, which understates the entropy of what is loosely bound.", "°C": [200, 300, 400], "forward": {"rev-vdW-DF2_zero_point_change_to_the_top_eV": 0.06, "rev-vdW-DF2_prefactor_over_the_top_at_300_°C_per_s": "7.2e+13", "log10_rate_constant_per_s": {"rev-vdW-DF2": [8.4, 9.4, 10.1], "r²SCAN+rVV10": [7.0, 8.3, 9.1], "optB88-vdW": [10.2, 10.8, 11.3], "RPBE": [13.0, 13.1, 13.1], "range": [6.0, 4.8, 4.0], "range_without_RPBE": [3.2, 2.5, 2.2]}}, "backward": {"rev-vdW-DF2_zero_point_change_to_the_top_eV": 0.0, "rev-vdW-DF2_prefactor_over_the_top_at_300_°C_per_s": "3.3e+12", "log10_rate_constant_per_s": {"rev-vdW-DF2": [9.5, 10.1, 10.4], "r²SCAN+rVV10": [9.2, 9.8, 10.2], "optB88-vdW": [9.8, 10.3, 10.6], "RPBE": [8.3, 8.9, 9.4], "range": [1.5, 1.4, 1.2], "range_without_RPBE": [0.6, 0.5, 0.4]}}}, "in_rev-vdW-DF2": {"apart": {"Ru(CH2CHCH2)(CH2CCH2)*": "Ru to 3 Ru; C to 3 Ru; C to 1 Ru (×2); C to 2 Ru (×2)", "Ru(CH2CHCH2)*": "Ru to 3 Ru", "CH2CCH2*": "C to 1 Ru (×2); C to 2 Ru"}, "along_the_path": {"before": {"eV_against_the_top_on_the_structures_mesh": -0.19, "parting_Ru1–C13_Å": 2.12, "bonded": "Ru to 3 Ru; C to 1 Ru (×3)"}, "top": {"eV_against_the_top_on_the_structures_mesh": 0.0, "parting_Ru1–C13_Å": 2.68, "bonded": "Ru to 3 Ru; C to 1 Ru (×2); C to 3 Ru"}, "after": {"eV_against_the_top_on_the_structures_mesh": -0.01, "parting_Ru1–C13_Å": 3.02, "bonded": "Ru to 3 Ru; C to 1 Ru (×2); C to 3 Ru"}}, "at_the_top": {"bonds_to_the_slab_Å": {"Ru1–Ru(s)": [2.29, 2.6, 2.64], "C10–Ru(s)": [2.17], "C13–Ru(s)": [2.07, 2.42, 2.53], "C14–Ru(s)": [2.19]}, "own_bonds_Å": {"Ru1–C2": 2.18, "Ru1–C5": 2.16, "C2–C5": 1.42, "Ru1–C7": 2.21, "C5–C7": 1.42, "C10–C13": 1.46, "C13–C14": 1.44}, "bader_charge_e": -0.39, "bader_charges_e": {"Ru1": 0.32, "C2": -0.15, "C5": -0.08, "C7": -0.14, "C10": -0.17, "C13": -0.28, "C14": -0.17}, "work_function_eV": {"clean": 5.3, "with_it": 4.44}, "d_band_centre_of_the_bonded_atoms_when_clean_eV": -1.46, "largest_move_of_a_slab_atom_Å": 0.14, "wavenumbers_cm-1": "15i 49 60 71 92 122 146 183 207 338 344 349 359 386 431 489 516 615 646 679 714 847 854 886 891 898 919 922 943 992 1097 1194 1195 1224 1370 1383 1397 1439 1464 2873 2953 2958 3009 3014 3030 3054 3110 3113", "structure_Å": "Ru1 0.00 0.00 1.92; C2 0.86 0.24 3.91; H3 0.82 -0.78 4.31; H4 1.81 0.75 4.01; C5 -0.34 1.00 3.80; H6 -0.28 2.09 3.72; C7 -1.55 0.34 3.45; H8 -2.44 0.93 3.22; H9 -1.75 -0.68 3.80; C10 2.74 -2.67 2.06; H11 2.89 -3.50 2.78; H12 3.44 -1.84 2.27; C13 1.37 -2.29 1.74; C14 0.26 -3.09 2.19; H15 -0.70 -2.62 2.42; H16 0.50 -3.94 2.85; Ru(s) 1.49 -1.11 0.04; Ru(s) 0.12 1.35 0.07; Ru(s) -1.35 -1.17 0.03; Ru(s) 2.85 -3.44 0.04; Ru(s) 0.12 -3.49 0.04"}}, "notes": ["In RPBE the top lies below the reactants or the products, so the barrier is only the rise to the higher of those."], "run_times": ["a search for a fragment's poses with the learned potential PET-MAD (80 atoms): 717 s on 16 vCPUs (AMD EPYC).", "a search for a step's saddles with the learned potential PET-MAD (80 atoms): 942 s on 16 vCPUs (AMD EPYC).", "rev-vdW-DF2 search for a saddle and its ends in our DFT code, with the learned potential PET-MAD choosing the steps, 2 runs (80 atoms): 459 to 602 s each on 16 vCPUs (AMD EPYC).", "rev-vdW-DF2 relaxation of a slab in our DFT code (64 atoms): 29 s on 16 vCPUs (AMD EPYC).", "rev-vdW-DF2 single point on a slab in our DFT code, with a search for lower electronic states, 3 runs (64 to 80 atoms): 18 to 1,041 s each on 16 vCPUs (AMD EPYC, Intel Xeon).", "r²SCAN+rVV10 single point on a slab in our DFT code, with a search for lower electronic states, 2 runs (64 to 80 atoms): 115 to 362 s each on 16 vCPUs (AMD EPYC, Intel Xeon).", "optB88-vdW single point on a slab in our DFT code, with a search for lower electronic states, 2 runs (64 to 80 atoms): 35 to 56 s each on 16 vCPUs (AMD EPYC).", "RPBE single point on a slab in our DFT code, with a search for lower electronic states, 2 runs (64 to 80 atoms): 31 to 67 s each on 16 vCPUs (AMD EPYC, Intel Xeon).", "searches for saddles and their ends with a learned potential, and not DFT (80 atoms): 25 s on one shared H100.", "rev-vdW-DF2 force constants of an adsorbate by finite differences in our DFT code, 3 runs (80 atoms): 540 to 1,028 s each on 16 vCPUs (AMD EPYC, Intel Xeon)."]}